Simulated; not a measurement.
{"formula": "Ba5Zr2N6", "space_group": "C2/c", "property": "band gap", "method": {"name": "HSE06, without phonons or spin–orbit coupling, but for the values that name the coupling", "program": "dft", "known_error": "In our tests on 150 semiconductors to which it gave 1 to 4 eV, HSE06 missed the measured gap by 0.3 eV on average, and was up to about 1 eV too narrow in ionic ones."}, "values": {"band_gap_eV": 2.11, "gap_type": "direct", "valence_top_at": "Γ", "conduction_bottom_at": "Γ", "least_direct_gap_eV": 2.11, "band_gap_with_spin_orbit_eV": 2.1}, "structure": {"cell": {"a": 11.22, "b": 7.397, "c": 14.909, "beta": 96.22}, "sites": [["Ba", "4e", 0, 0.0927, 0.25], ["Ba", "8f", 0.038, 0.2282, 0.9786], ["Ba", "8f", 0.1543, 0.4501, 0.7052], ["Zr", "8f", 0.2237, 0.3762, 0.4224], ["N", "8f", 0.0585, 0.4842, 0.3793], ["N", "8f", 0.1439, 0.0974, 0.6623], ["N", "8f", 0.199, 0.0968, 0.4429]], "relaxed_in": "r²SCAN", "starting_structure": "a calculated one from the Materials Project"}, "ground_state": {"method": "r²SCAN", "program": "dft", "energy_above_hull_meV_per_atom": 91, "band_gap_eV": 1.48, "magnetic_order": "none"}, "notes_on_the_results": {"notes": ["The gap with spin–orbit coupling is HSE06's, less the 0.01 eV that the coupling takes from the gap in r²SCAN on this structure.", "The remaining notes are on the crystal's structure and ground state.", "Another structure of this formula, one built by analogy with a form of Ba₅Ti₂N₆, in space group P-1, lies 83 meV per atom below the crystal."]}, "run_times": {"this_property": ["HSE06 single point with band energies (26 atoms, 30 k-points, bands at 4 k-points): 57 s on 32 vCPUs (Intel Xeon).", "r²SCAN+SOC single point with band energies (26 atoms, 18 k-points, with a search for the band edges over many further k-points): 64 s on 16 vCPUs (Intel Xeon).", "Together these used 47 vCPU-minutes.", "Of these, the runs added for a study of the band edges with spin–orbit coupling (methods run: r²SCAN+SOC) used 17 vCPU-minutes.", "A calculation may also rest on runs that weren't added for it."]}}